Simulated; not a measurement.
{"formula": "ZrTi4Pd5", "space_group": "P4/mmm", "property": "orbital make-up of the electronic states", "method": {"name": "r²SCAN, with Löwdin's projections of the states", "program": "our DFT code", "known_error": "In our tests on 61 crystals, our DFT code and VASP agreed within 0.05 eV on a centre and 1 point on a share nine times in ten, but another choice of orbitals often changes a share by 10 to 60% of itself, and typically moves a centre by 0.1 eV, or by 0.3 for an early metal's d and 0.7 for a metal's p."}, "notes": ["Our DFT code projects the states on free atoms' orbitals, made orthogonal by Löwdin's method, and our own script averages over energy, so counts and shares are approximate.", "A shell's centre is the mean energy of the middle 80% of its filled states, over all its element's atoms, and its marks are the means around their 10% and 90% points. Its count includes its share of the bonds, so a formally empty shell has one too.", "Energies are from the Fermi level, and states are counted down to −12 eV, or −17 for Zr 4d and Ti 3d. A shell may have gaps between its marks, so its centre is a mean and needn't be a level. Weight in a distant band can pull a mark far out, and the centre too.", "Densities of states are of both spins, and are converged to about 5%, except beside narrow peaks and in dips. Those at the Fermi level are averaged over about 0.1 eV, so beside a steep edge they take in its tail.", "The rest of the states lies in shells that aren't named, such as most elements' outer s, or in no orbital, as between the atoms. Most metals' empty p shells aren't projected on, so their neighbours' counts and shares take in part of that weight.", "The remaining notes are on the crystal's structure and ground state.", "r²SCAN can give a metal moments that are too large, or that the real one lacks, and can choose the wrong order."], "caution": "The crystal's structure or ground state is in some doubt; see the notes after the results.", "values": {"filled_shells": {"Zr 4d": {"electrons_per_atom": 3.1, "centre_eV": -1.98, "lower_mark_eV": -4.8, "upper_mark_eV": -0.3}, "Ti 3d": {"electrons_per_atom": 2.8, "centre_eV": -1.84, "lower_mark_eV": -4.7, "upper_mark_eV": -0.2}, "Pd 4d": {"electrons_per_atom": 9.2, "centre_eV": -3.82, "lower_mark_eV": -5.0, "upper_mark_eV": -2.3}}, "states_at_the_fermi_level_per_eV_per_atom": 0.81, "mean_states_per_eV_per_atom_in_ranges_from_the_fermi_level": {"−1.5 to 0 eV": 0.8, "−0.3 to 0 eV": 0.87, "0 to 0.3 eV": 0.91, "0 to 1.5 eV": 1.06}, "shares_at_the_fermi_level_percent": {"Ti 3d": 60, "Pd 4d": 17, "Zr 4d": 11, "the rest": 11}, "states_at_the_fermi_level_per_eV_per_atom_of_its_element": {"Zr 4d": 0.91, "Ti 3d": 1.22, "Pd 4d": 0.28}}, "structure": {"cell": {"a": 2.881, "c": 19.254}, "sites": [["Zr", "1a", 0, 0, 0], ["Ti", "2g", 0, 0, 0.2055], ["Ti", "2g", 0, 0, 0.4019], ["Pd", "1d", 0.5, 0.5, 0.5], ["Pd", "2h", 0.5, 0.5, 0.1101], ["Pd", "2h", 0.5, 0.5, 0.3037]], "relaxed_in": "r²SCAN", "starting_structure": "a calculated one from the Alexandria database"}, "ground_state": {"method": "r²SCAN", "program": "our DFT code", "energy_above_hull_meV_per_atom": 70, "magnetic_order": "antiferromagnetic", "kind_of_order_is_decided_in_this_method": false}, "notes_on_the_results": {"notes": ["Within 1.5 eV of the Fermi level the density of states, per eV and atom and averaged over about 0.1 eV, is highest (1.27) at +1.05 eV. Within 1.5 eV of the Fermi level it is lowest (0.50) at the lower end of that range.", "The remaining notes are on the crystal's structure and ground state.", "The magnetic order is undecided, since the lowest states are too close to rank with confidence."]}, "run_times": {"this_property": ["Our DFT code, r²SCAN single point with density of states (20 atoms, 432 k-points, 1,587-point k-mesh for the density of states, spin-polarised): 2.2 min on 16 vCPUs (Intel Xeon)."]}}